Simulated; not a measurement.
{"formula": "LiTl2AgF8", "space_group": "P-1", "property": "refractive index and optical absorption", "method": {"name": "r²SCAN by independent particles, moved to HSE06's gap, without excitons, local fields, phonons or spin–orbit coupling", "program": "dft", "known_error": "In our tests on 54 crystals with direct gaps over 1.2 eV, it missed the refractive index measured below the gap by 3% on average, while Abbe numbers were about a quarter too high, and absorption near the edge was often only half the measured."}, "notes": ["The onsets share the error of HSE06's gap. In our tests on 80 compounds of Cu or Ag, HSE06 missed the measured gap by 0.35 eV on average, and was usually too narrow.", "Coordinates of k are in the reciprocal axes of the conventional cell.", "The remaining notes are on the crystal's structure and ground state.", "r²SCAN puts Cu's and Ag's filled d levels too high, so such a compound's gap is typically 1 to 2 eV too narrow, and can close."], "caution": "Some of these results are doubtful; see the notes after them.", "values": {"refractive_index_at_long_wavelengths": 1.81, "electronic_permittivity": 3.27, "refractive_index_at_589_nm": 1.65, "refractive_index_at_589_nm_by_polarisation": {"at 33° from a": 1.44, "at 47° from c": 1.71, "at 40° from b": 1.81}, "birefringence_at_long_wavelengths": 0.157, "birefringence_at_589_nm": 0.363, "abbe_number": null, "onset_of_direct_absorption_at_1_per_μm_eV": 1.38, "onset_above_band_gap_eV": 0.12, "onset_of_direct_absorption_at_10_per_μm_eV": 4.93, "direct_absorption_at_589_nm_per_μm": 4.6, "efficiency_of_an_ideal_solar_cell_0.5_μm_thick_by_direct_absorption_percent": 29.4}, "structure": {"cell": {"a": 4.091, "b": 5.593, "c": 7.231, "alpha": 93.73, "beta": 91.29, "gamma": 91.23}, "sites": [["Li", "1a", 0, 0, 0], ["Tl", "2i", 0.4276, 0.4785, 0.2434], ["Ag", "1b", 0, 0, 0.5], ["F", "2i", 0.077, 0.3635, 0.7457], ["F", "2i", 0.1058, 0.1684, 0.218], ["F", "2i", 0.4002, 0.7306, 0.0162], ["F", "2i", 0.4333, 0.7244, 0.5071]], "relaxed_in": "r²SCAN", "starting_structure": "a calculated one from the Alexandria database"}, "ground_state": {"method": "r²SCAN", "program": "dft", "energy_above_hull_meV_per_atom": 46, "magnetic_order": "none"}, "notes_on_the_results": {"notes": ["Every transition is moved up by 1.12 eV, which makes the least direct gap 1.38 eV, as in HSE06. The band gap in HSE06 is 1.25 eV, and without phonons nothing is absorbed between the two.", "The transition across r²SCAN's least direct gap, at a point near k = (−0.04, 0.08, 0.01), is weak: its Kane energy 2|p|²/m is 0.04 eV, as a mean over polarisations. No transition at that point up to 3.0 eV higher has a mean Kane energy of 1 eV.", "The polarisations' onsets lie close together: their spread, from where one reaches 1 per μm to where all do, is 0.02 eV.", "Up to 8 eV, the mean ε₂, smoothed by 0.1 eV, has a peak of 1.5 at 1.5 eV.", "Light of 589 nm lies above the direct gap, so the index there is the real part of a complex one, which we haven't tested and which can change fast with the wavelength. The mean index doesn't rise from 656 nm to 486, where it is 1.69 and 1.67, so it has no Abbe number.", "Sunlight (AM1.5G) offers 37.4 mA/cm² above the band gap of 1.25 eV, of which a film 500 nm thick on a mirror, with no reflection at its front, absorbs 33.5 by direct transitions. With only the radiative loss of a perfect absorber with that gap, a film's efficiency would be 29.4%. That is as uncertain as the absorption near the edge.", "The shift exceeds the gap that it corrects, so the strength of the absorption near the edge is uncertain. If p, d or f levels of Tl form a band edge, spin–orbit coupling mixes them, which can brighten a weak or forbidden transition, though not one that parity forbids.", "Spin–orbit coupling, which is left out, narrows the least direct gap by 0.06 eV, and may move the onsets by as much."]}, "run_times": {"this_property": ["HSE06 single point with band energies (12 atoms, 96 k-points, bands at 5 k-points): 27 s on 16 vCPUs (Intel Xeon).", "r²SCAN single point with independent-particle optics (12 atoms, 378 k-points, 189-point k-mesh for the optics, 89 bands, k·p interpolation between the k-points): 25 s on 16 vCPUs (AMD EPYC).", "r²SCAN single point with independent-particle optics (12 atoms, 378 k-points, 1 k-point for the optics, 15 empty bands): 16 s on 16 vCPUs (Intel Xeon).", "Together these used 18 vCPU-minutes."]}}